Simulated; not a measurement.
{"material": "amorphous Zn₃₆Mg₂₇Sn₂₂In₁₅ oxide", "nominal_atomic_percent": {"In": 6.54, "Mg": 11.76, "O": 56.43, "Sn": 9.59, "Zn": 15.69}, "how_its_cells_were_made": "The learned potential PET-MAD-S 1.6 cooled 6 melts of about 101 atoms (starting temperature 3100 to 3700 K) at 68 to 220 K/ps, with its pressure corrected to DFT's, to 45% of their starting temperature, and then to 300 K in a few ps. VASP, in r²SCAN+rVV10 without spin, then relaxed each glass's atoms and volume at 0 K. Springs kept the hot anions from pairing. So fast a quench leaves more disorder than a real glass has, and the composition may really crystallise or unmix.", "cell": "Number 4 of 6. One cell's values scatter about the glass's.", "atoms_in_the_cell": {"In": 6, "Mg": 12, "O": 57, "Sn": 10, "Zn": 16}, "structure": {"method": "A learned potential's quench, last relaxed in r²SCAN+rVV10 by our DFT code.", "cubic_cell_side_angstrom": 10.616, "positions_angstrom": {"In": [[4.5, 4.47, 1.68], [4.47, 8.62, 4.34], [1.67, 8.33, 5.97], [4.81, 6.45, 7.19], [8.71, 2.55, 4.12], [9.85, 7.75, 7.75]], "Mg": [[0.31, 2.79, 7.78], [1.43, 4.62, 2.36], [4.95, 1.33, 9.93], [6.94, 10.49, 3.83], [6.05, 9.19, 9.53], [1.01, 2.62, 4.66], [6.85, 2.19, 1.7], [9.45, 7.85, 3.86], [9.16, 5.11, 2.45], [2.59, 9.59, 0.23], [4.99, 9.94, 1.52], [9.9, 5.2, 9.74]], "O": [[8.68, 1.97, 0.19], [6.13, 5.13, 8.32], [1.89, 9.74, 9.07], [2.71, 3.23, 1.49], [3.34, 9.07, 2.67], [5.69, 7.04, 5.26], [1.89, 4.3, 4.27], [5.38, 1.16, 2.92], [5.58, 3.03, 0.51], [8.66, 6.22, 8.46], [4.72, 1.88, 6.04], [0.01, 0.48, 1.57], [7.63, 3.76, 2.85], [0.01, 9.4, 6.86], [9.87, 4.0, 5.54], [8.42, 9.3, 4.8], [4.94, 4.3, 3.71], [1.23, 8.35, 1.11], [9.73, 1.19, 7.8], [0.92, 2.01, 9.81], [0.19, 6.28, 3.19], [7.57, 1.28, 5.48], [1.54, 4.33, 8.35], [6.62, 0.06, 0.31], [3.1, 7.49, 7.66], [3.64, 5.16, 10.17], [9.08, 6.15, 0.74], [3.78, 2.7, 8.99], [7.29, 7.98, 10.47], [7.11, 4.28, 5.76], [10.39, 3.3, 2.74], [0.68, 8.81, 4.04], [1.69, 2.15, 6.49], [5.02, 10.51, 8.42], [7.95, 6.51, 3.32], [0.34, 6.95, 9.41], [2.21, 1.24, 3.78], [3.22, 9.68, 5.96], [10.22, 1.14, 4.73], [8.09, 0.92, 2.64], [8.65, 6.93, 5.99], [9.58, 9.58, 10.0], [4.37, 8.64, 10.56], [9.3, 3.81, 8.37], [6.18, 7.87, 7.89], [7.74, 9.89, 7.35], [6.14, 8.89, 2.78], [5.7, 6.13, 1.26], [0.66, 6.58, 6.6], [8.93, 8.7, 1.92], [3.69, 0.54, 0.64], [5.84, 9.81, 5.43], [0.53, 4.3, 0.43], [2.85, 6.05, 1.98], [2.89, 7.1, 4.62], [4.11, 4.65, 6.48], [6.53, 2.16, 8.19]], "Sn": [[8.59, 10.56, 0.94], [1.9, 7.61, 2.85], [9.23, 0.1, 6.15], [7.11, 8.29, 6.09], [8.61, 4.97, 6.83], [2.3, 3.57, 10.09], [7.13, 7.44, 1.76], [10.09, 7.88, 0.38], [10.53, 2.37, 0.93], [6.12, 0.63, 6.9]], "Zn": [[0.35, 0.09, 8.89], [0.67, 0.04, 3.36], [3.44, 9.46, 8.06], [6.96, 6.54, 9.32], [0.55, 5.45, 5.03], [5.24, 4.04, 9.55], [6.67, 5.22, 4.07], [1.84, 6.21, 8.29], [3.31, 1.43, 2.24], [3.02, 3.26, 7.24], [8.33, 2.16, 8.87], [3.49, 5.21, 4.69], [3.96, 6.91, 0.44], [2.89, 0.88, 5.62], [5.1, 2.45, 4.24], [5.77, 3.56, 6.93]]}}, "density": {"method": "The volume that VASP's r²SCAN+rVV10 gave after the learned potential's quench.", "known_error": "It was 4% from the measured density (root mean square) in 45 oxide glasses and dense films.", "g_per_cm3": 5.73}, "thermal_conductivity": {"method": "Calculated by the harmonic theory of Allen and Feldman, in r²SCAN+rVV10 without spin, by our plane-wave PAW DFT code. That relaxed the cell's atoms again at its volume, to 0.003 eV/Å, and found its force constants by perturbation theory, at 500 eV and Γ. They were interpolated to 4×4×4 wavevectors, with the long-ranged forces of the Born charges. A mode's diffusivity sums its couplings to the others by the heat flux, and we gave that sum's delta function a Gaussian's standard deviation of 1.1 meV, which is four spacings of the lower half of the modes. The modes have Bose–Einstein statistics, and the structure is frozen at every temperature. Anharmonicity, the long free paths of sound waves, any electrons' heat and a film's interfaces are left out.", "known_error": "It usually reads low, and it failed its check on films. For about 55 bulk oxide glasses at room temperature, it gave a median 0.8 of the measured value, and 0.65 to 1.1 for eight in ten. About a quarter of those were measured as diffusivities, which we multiplied by our own heat capacities. For 19 oxide and nitride films the median was 0.8 too, but that range was 0.5 to 1.6, and it predicted the changes between one laboratory's films no better than assuming none. In–Zn and In–Ga–Zn oxides read 0.45 to 0.75, and no oxide of Hf or Zr could be checked. Other temperatures are nearly unchecked, and the cold values can be much lower still, as Si₃N₄'s was at 100 K.", "at_300_k_w_per_m_k": 0.817, "along_x_y_and_z_at_300_k_w_per_m_k": [0.804, 0.855, 0.792], "by_temperature_w_per_m_k": {"100 K": 0.427, "150 K": 0.579, "200 K": 0.688, "250 K": 0.764, "300 K": 0.817, "400 K": 0.881, "500 K": 0.916, "600 K": 0.936}}, "dielectric_response": {"method": "Perturbation theory in r²SCAN+rVV10 by our DFT code, on a shifted 2×2×2 mesh, with the ions' part from the harmonic modes at Γ. One soft mode can dominate that part in a cell.", "known_error": "These weren't themselves checked against measurements. In 356 oxide cells both constants were a median 2% above those of a method in VASP, whose static constant erred by about 25% against measured oxides. That one was 1.6 to 1.8 times too high for five of nine films with much La or Zr, and only 0.4 to 0.6 of the four highest measured constants, those of Nb₂O₅, SrTa₂O₆, LaLuO₃ and a bismuth borate.", "electronic_dielectric_constant": 3.98, "static_dielectric_constant": 13.1, "mean_born_charges_e": {"In": 3.17, "Mg": 2.11, "O": -2.04, "Sn": 3.85, "Zn": 2.1}}, "notes_on_the_results": {"remarks": ["1 of the 6 melts showed Bragg peaks at first, and ended amorphous only when cooled again, faster."]}, "run_times": ["r²SCAN+rVV10 relaxation, perturbation theory with a field and Allen–Feldman sums in our DFT code (101 atoms): 661 s on 16 vCPUs (AMD EPYC)."]}